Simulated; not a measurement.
{"formula": "C10H10N2O7S2Zn2", "space_group": "C2/c", "property": "band gap", "method": {"name": "HSE06, without phonons or spin–orbit coupling, but for the values that name the coupling", "program": "dft", "known_error": "In our tests on 150 semiconductors to which it gave 1 to 4 eV, HSE06 missed the measured gap by 0.3 eV on average, and was up to about 1 eV too narrow in ionic ones."}, "notes": ["HSE06's band edges were sought on its k-mesh, at points where the ground state's bands lie at or near their edges, and where its own levels pointed to a narrower gap. So a place that symmetry doesn't fix is usually taken from those bands, and is only rough.", "Coordinates of k are in the reciprocal axes of the conventional cell."], "values": {"band_gap_eV": 3.33, "gap_type": "indirect", "valence_top_at": "Γ", "conduction_bottom_at": "zone-boundary point k = (0.5, 0.5, 0)", "least_direct_gap_eV": 3.58, "least_direct_gap_at": "near k = (0.67, 0, 0.33)", "band_gap_with_spin_orbit_eV": 3.33}, "structure": {"cell": {"a": 16.328, "b": 4.687, "c": 19.205, "beta": 102.11}, "sites": [["N", "8f", 0.1362, 0.1253, 0.3825], ["H", "8f", 0.0308, 0.2708, 0.6076], ["H", "8f", 0.0421, 0.3413, 0.2373], ["H", "8f", 0.0676, 0.1788, 0.8159], ["H", "8f", 0.1065, 0.3414, 0.5412], ["H", "8f", 0.1955, 0.4237, 0.4547], ["Zn", "8f", 0.2135, 0.195, 0.3157], ["C", "8f", 0.0189, 0.1183, 0.9103], ["C", "8f", 0.0283, 0.0259, 0.4753], ["C", "8f", 0.0738, 0.065, 0.866], ["C", "8f", 0.0938, 0.2233, 0.4917], ["C", "8f", 0.1453, 0.268, 0.4441], ["O", "4e", 0, 0.4657, 0.25], ["O", "8f", 0.1388, 0.1438, 0.2235], ["O", "8f", 0.1765, 0.474, 0.6488], ["O", "8f", 0.2402, 0.3962, 0.8311], ["S", "8f", 0.1676, 0.201, 0.1534]], "relaxed_in": "r²SCAN+rVV10", "starting_structure": "a measured one from the Crystallography Open Database"}, "ground_state": {"method": "r²SCAN+rVV10", "program": "dft", "energy_above_hull_meV_per_atom": 241, "band_gap_eV": 2.34, "magnetic_order": "none"}, "notes_on_the_results": {"notes": ["Spin–orbit coupling doesn't change the gap in r²SCAN on this structure, and so is taken not to change HSE06's."]}, "run_times": {"this_property": ["HSE06 single point with band energies (66 atoms, 15 k-points, bands at 5 k-points): 39 s on 32 vCPUs (AMD EPYC).", "r²SCAN single point, 2 runs (66 atoms): 8 s (15 k-points) and 23 s (60 k-points) on 16 vCPUs (AMD EPYC).", "r²SCAN single point with band energies, 3 runs (66 atoms, 15 k-points): from 13 s (bands at 15 k-points) to 21 s (bands at 37 k-points) on 16 vCPUs (AMD EPYC), summing to 53 s.", "r²SCAN+SOC single point with band energies (66 atoms, 15 k-points, with a search for the band edges over many further k-points): 35 s on 16 vCPUs (AMD EPYC).", "Together these used 53 vCPU-minutes.", "Of these, the runs added for a study of the band edges with spin–orbit coupling (methods run: r²SCAN, r²SCAN+SOC) used 32 vCPU-minutes.", "A calculation may also rest on runs that weren't added for it."]}}